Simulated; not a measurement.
{"formula": "Na2Cu4S3", "space_group": "C2/m", "property": "point defect", "of": {"defect": "interstitial S"}, "method": {"name": "HSE06 supercell at one k-point, with the atoms held where r²SCAN left them after a search in PBEsol, and corrected for its size", "program": "VASP 6.6.1, with our DFT code for the band gap and the permittivities, and pydefect 0.10.1 for the correction"}, "notes": ["Charges from 0 to −2 were calculated, in a supercell of 54 atoms whose images lie 9.8 Å apart. There, at one mean-value k-point, away from Γ, VASP relaxed nine defect structures with PBEsol, and then, with r²SCAN, the best at each charge that the defect held. A relaxation stops, often at its first step in the second functional, once it is predicted to gain under 4 meV more in the first or 8 meV in the second, and that gain is counted. One that runs out of steps may have up to 50 meV left. The size correction (after Kumagai and Oba) uses a static permittivity of 10.3 to 16.0 by axis, from our DFT code's perturbation theory with r²SCAN. That functional gives this crystal a direct gap of only 0.13 eV, so the permittivity is a rough one, from a coarse k-mesh that avoids the points of high symmetry.", "VASP then ran HSE06 on one of the defect's structures and on the perfect cell, with the atoms held. Those are the states that were stable in r²SCAN or might become so, and the hybrid hasn't tested any other charge. The valence-band top is the perfect cell's highest level, moved by r²SCAN's step from its k-point to the true top, and the gap of 0.8 eV is HSE06's by our DFT code.", "Only its likeliest places were calculated, so a lower one may have been missed. Only the nearest neighbours are listed, so longer bonds may be left out.", "The remaining notes are on the crystal's structure and ground state.", "r²SCAN puts Cu's and Ag's filled d levels too high, so such a compound's gap is typically 0.6 to 1.1 eV too narrow, and can close."], "structure": {"cell": {"a": 15.959, "b": 3.798, "c": 10.198, "beta": 107.92}, "sites": [["Na", "4i", 0.1688, 0, 0.3423], ["Na", "4i", 0.3122, 0, 0.1573], ["Cu", "4i", 0.0896, 0, 0.0079], ["Cu", "4i", 0.0863, 0, 0.5869], ["Cu", "4i", 0.475, 0, 0.8676], ["Cu", "4i", 0.4843, 0, 0.6178], ["S", "4i", 0.0282, 0, 0.7722], ["S", "4i", 0.3355, 0, 0.8859], ["S", "4i", 0.3509, 0, 0.4554]], "relaxed_in": "r²SCAN", "starting_structure": "a measured one from the Crystallography Open Database"}, "values": {"host_band_gap_eV": 0.78, "stable_charges": [0], "further_charges_may_be_stable": true, "transition_levels": []}, "ground_state": {"method": "r²SCAN", "program": "our DFT code", "energy_above_hull_meV_per_atom": 19, "magnetic_order": "none"}, "notes_on_the_results": {"notes": ["The defect is neutral at every Fermi level, with no level found in the gap. No positive state was found to be stable in the gap. No negative state was found to be stable in the gap.", "Counting from the valence-band top, the study from r²SCAN's energies, in the same gap, has no level in the gap.", "At a charge of 0, it has 1 S at 2.06 Å, and one S atom has moved 0.7 Å away from it.", "No run was made at a positive charge, since the search stops where PBEsol shows no level of the defect's own for more holes, so such a state isn't ruled out."], "on_the_method": {"known_error": "This sort of defect wasn't checked systematically, but donors' levels deeper than 0.1 eV were 0.3 eV from measured ones on average, and anion vacancies' 0.5 eV."}}, "run_times": {"this_property": ["Our DFT code, r²SCAN single point (18 atoms, 36 k-points): 15 s on 4 vCPUs (AMD EPYC).", "Our DFT code, HSE06 single point, 2 runs (18 atoms, 60 k-points): 3.0 to 3.8 min each on 16 vCPUs (AMD EPYC).", "Our DFT code, HSE06 single point with band energies (18 atoms, 60 k-points, bands at 5 k-points): 6.9 min on 16 vCPUs (AMD EPYC).", "Our DFT code, r²SCAN single point with band energies (18 atoms, 60 k-points, bands at 4 k-points): 18 s on 4 vCPUs (AMD EPYC).", "Our DFT code, r²SCAN DFPT permittivity and Born charges with their ground state (18 atoms, 36 k-points): 5.8 min on 16 vCPUs (AMD EPYC).", "Our DFT code, r²SCAN DFPT Γ-point phonons with their ground state (18 atoms, 36 k-points): 30 min on 16 vCPUs (AMD EPYC).", "pydefect, finite-size charge corrections, 5 runs: 2 to 3 s each on 4 vCPUs (AMD EPYC), summing to 12 s.", "Its runs, timed or not, include those on the perfect crystal, and the semilocal search for the defect's structures."]}}